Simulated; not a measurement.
{"formula": "Ag2HgGeTe3S", "space_group": "Cm", "property": "surface energy and band edges", "of": {"face": "(0 1 0)", "termination": "Te, with Ag at 0.12 Å beneath it as cut"}, "method": {"name": "r²SCAN+rVV10 on a slab, with HSE06 for the band edges that are marked so", "program": "dft", "known_error": "In our tests on ten faces, ionisation energies were on average 0.4 eV off in HSE06 and 0.8 in r²SCAN, and up to 1.1 and 1.7 too low (MgO), and seven faces' affinities 0.3 and 0.4 eV off on average, and up to 0.9 and 1.2; the surface energy is untested."}, "notes": ["The cut breaks 7.6 Ag–Te (2.73 to 2.80 Å) and 3.8 Hg–Te (2.80 Å) bonds per nm², for the two new faces together.", "The slab is bare and stoichiometric. A learned potential (PET-OMat) chose its cut and starting positions, from which r²SCAN+rVV10 relaxed it, with its middle held. A reconstruction may have been missed.", "The values leave out spin–orbit coupling.", "The remaining notes are on the crystal's structure and ground state.", "r²SCAN+rVV10 puts Cu's and Ag's filled d levels too high, so such a compound's gap is typically 0.6 to 1.1 eV too narrow, and can close."], "caution": "Some of these results are doubtful; see the notes after them.", "structure": {"cell": {"a": 8.753, "b": 8.765, "c": 7.413, "beta": 125.43}, "sites": [["Ag", "4b", 0, 0.217, 0], ["Hg", "2a", 0.4256, 0, 0.5103], ["Ge", "2a", 0.9636, 0, 0.5453], ["Te", "2a", 0.3332, 0, 0.8138], ["Te", "4b", 0.3771, 0.2689, 0.2792], ["S", "2a", 0.8436, 0, 0.7389]], "relaxed_in": "r²SCAN+rVV10", "starting_structure": "a calculated one from the Open Quantum Materials Database", "slab": {"atoms": 40, "thickness_A": 21.9, "surface_cell": {"a": 7.41, "b": 7.51, "gamma": 108.2}}}, "values": {"surface_energy_J_per_m2": 0.43, "ionisation_energy_eV": 5.45, "electron_affinity_eV": 5.1, "ionisation_energy_hse06_eV": 5.77, "electron_affinity_hse06_eV": 5.02, "gap_at_face_eV": 0.35, "tensile_surface_stress_averaged_over_directions_N_per_m": 0.3, "outer_atoms_move_out_from_slab_middle_A": {"Te": 0.14}}, "ground_state": {"method": "r²SCAN+rVV10", "program": "dft", "energy_above_hull_meV_per_atom": 37, "magnetic_order": "none"}, "notes_on_the_results": {"notes": ["Relaxing moves Ag atoms by up to 1.5 Å, so the values are of a face that has rearranged, and may no longer end as it was cut."]}, "run_times": {"this_property": ["The learned potential PET-OMat, first guess at the structure, which DFT may not use (8 atoms): 13 s on 4 vCPUs (Intel Xeon).", "The learned potential PET-OMat, screening and relaxations of candidate slabs, 4 runs (at most 128 atoms): from 46 s (1 face) to 5.1 min (13 faces) on 16 vCPUs, summing to 8.1 min.", "r²SCAN+rVV10 single point, 29 runs: from 23 s (24 atoms, 9 k-points, cell with vacuum) to 5.9 min (64 atoms, 40 k-points, cell with vacuum) on 16 vCPUs (AMD EPYC), summing to 54 min.", "r²SCAN+rVV10 single point, 3 runs (8 atoms): from 22 s (128 k-points) to 28 s (140 k-points) on 4 vCPUs (AMD EPYC), summing to 76 s.", "r²SCAN+rVV10 relaxation in a fixed cell, 10 runs (cell with vacuum): from 50 s (24 atoms, 9 k-points, 7 steps) to 7.3 min (64 atoms, 18 k-points, 9 steps) on 16 vCPUs (AMD EPYC), summing to 28 min.", "r²SCAN+rVV10 single point with band energies, 4 runs (cell with vacuum): from 68 s (32 atoms, 20 k-points, bands at 20 k-points) to 6.9 min (64 atoms, 36 k-points, bands at 17 k-points) on 16 vCPUs (AMD EPYC), summing to 14 min.", "r²SCAN+rVV10 single point with band energies (8 atoms, 75 k-points, bands at 1 k-point): 18 s on 4 vCPUs (AMD EPYC).", "HSE06 single point with band energies (8 atoms, 75 k-points, bands at 3 k-points): 40 s on 16 vCPUs (AMD EPYC).", "HSE06 single point, 3 runs: from 1.7 min (8 atoms, 75 k-points) to 15 min (24 atoms, 9 k-points, cell with vacuum) on 16 vCPUs (AMD EPYC), summing to 28 min.", "HSE06 single point, 2 runs (48 atoms, cell with vacuum): 48 min (6 k-points) and 71 min (8 k-points) on 32 vCPUs (AMD EPYC).", "Together these used 98 vCPU-hours.", "These runs were for 6 cuts of its faces together."]}}